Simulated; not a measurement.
{"what": "the O 1s and Hf 4f XPS lines at a defect", "defect": "interstitial H", "place": "2.3 Å into the amorphous HfO₂ from interface 3, the second interface of SiO₂ with HfO₂", "stack": "HfO₂/SiO₂ on Si(110)", "series": ["XPS lines: interstitial H in a stack of HfO₂/SiO₂ on Si(110), by its depth at interface 3, the second interface of SiO₂ with HfO₂"], "model": "The clean cell has 290 atoms and is 10.9 × 11.5 Å in the plane. It repeats 15 Å of Si, 5 Å of amorphous SiO₂, 10 Å of amorphous HfO₂ and 5 Å of amorphous SiO₂, with no vacuum. The cell is a periodic stack of 15 Å of Si(110), at its own r²SCAN lattice in the plane, and 10 Å of amorphous HfO₂, of about 8.9 g/cm³, with 5 Å of amorphous SiO₂ between them on each side. The channel's two faces have 20 Si–O and 4 Si–H bonds. The film has just enough oxygen to close every shell. The learned potentials NEP89 and PET-MAD melted the film and cooled it over about 160 ps, with restraints that kept the faces' chosen bonds, the layers and a small dipole, and kept it from crystallising. It was chosen from several such quenches for a clean gap and a weak field in the channel, in r²SCAN. r²SCAN made and undid 24 defects in it, to let it settle, and relaxed its atoms and its period. A real interface has many local structures, and this is only one model.", "method": "XPS binding energies by ΔSCF in VASP 6.6.1, with plane waves to 420 eV and PAW potentials, in the screened hybrid HSE06, the meta-GGA r²SCAN and the GGA PBEsol, each self-consistent. A binding energy is the total energy with one core electron taken from one atom, less the ground state's, with the atoms held. The valence electrons relax about the hole. The hole is spherical and has no spin, and the other core electrons are frozen, so there are no multiplets, spin–orbit splittings, satellites or widths. The structures were relaxed beforehand in our DFT code's HSE06. The runs have the one k-point (¼, ¼, ¼). The electron leaves the cell, and the hole's periodic images are removed by this study's own solution of Komsa and Pasquarello's model, with the layers' calculated optical permittivities. That leaves a lone hole at its nearest interface, with the thick layer on each side going on for ever, and with any layer of under 8.5 Å between them as it is. No layer has free carriers. The defect has the lowest form that a search found near its site, from starts that were built by rule or proposed by learned potentials. It's named as it was built, and its bonds show what it became. Only a few of the added and near atoms have a hole. Most near ones were picked for a bond to an added atom or for the largest change of their potential in our DFT code, so they aren't typical. Each charge has the spin that a search for lower electronic states found in our DFT code, and keeps it with the hole. Of the charges that stayed at the defect, those given are up to three that HSE06 has lowest as the Fermi level crosses the gap of Si, with the one at its top, and the neutral one of a bare O vacancy. None under −4 was tried, and those over +4 only for some impurities and added protons. The defect's own images are removed by that model too, with static permittivities, and its cell is lined up with the clean stack at the far atoms. The PAW files are H, Hf_sv_GW, O and Si_GW. VASP's warning from BRMIX comes once, as a charged cell's run starts from neutral atoms' densities, and is harmless there. Where mixing didn't settle, a run went on by direct minimisation, and any error from FEXCP is that first try's.", "known_errors": "Against measurements, this study's HSE06 values (r²SCAN's at metals) were off on average by 0.32 eV (28.4%) in 55 shifts of atoms at interfaces or defects (with the right sign in 50 of the 51 of 0.3 eV or more), 0.33 eV (12.1%) in 16 shifts between layers (with the right sign in 16 of the 16 of 0.3 eV or more) and 0.42 eV (42% of a typical shift of 1 eV) in 38 lines counted from another element's or from a metal's Fermi level. Our marks are 25% with nine right signs in ten for each of the first two groups, and 0.5 eV for the third. By those, the first misses. Without GeO₂'s values, whose miss led us to change Ge's PAW file, the first group was 0.29 eV (26.6%) off, and the first misses. 49 more measured values have no calculated one. A measured peak's assignment to a bonding is itself often inferred, and some were measured on another shell, as Ga's and Ge's 3d. Of the shifts in the first two groups, O's 12 were 0.50 eV (32.1%) off. As a test of the frozen core, HSE06's shifts between gas molecules were set against all-electron ΔSCF in PySCF: O 1s was, on average over 15 shifts, 0.02 eV (1%) off; Hf 4f was, on average over 3 shifts, 0.29 eV (21%) too large. In r²SCAN, a cell of twice the area moved six shifts in three clean stacks by up to 0.04 eV (4% of a shift of 1 eV), and a 4 × 4 mesh of k-points by up to 0.01. A shift between two layers includes this model's interface dipole. Its error can only be judged from the band offsets, which have the functional's own error too. In our DFT code's HSE06 its barrier for holes from Si into amorphous SiO₂, as a mean over its interfaces, is 0.91 eV (20%) under the median of 4 laboratories' measurements. In our DFT code's HSE06 its barrier for holes from amorphous HfO₂ into amorphous SiO₂, as a mean over its interfaces, is 0.26 eV (25%) under the median of 2 laboratories' measurements. Over this study's defects the size checks average 0.02, 0.03 and 0.07 eV at charges 0, ±1 and ±2 (about 9, 3 and 6% of the initial-state changes), though far-reaching forms have none. At ±3 and ±4, where few have one, the correction for the defect's images averages 0.4 eV (25%). No higher charge has one, so those are the least sure. ", "notes": ["A hole and its periodic images can pull an empty level under the filled ones, and the lowest state then has electrons in that level, which sudden photoemission need not put there. Where that happened or was likely, or the run didn't settle, the value is instead that of the state which direct minimisation reaches from the ground state's orbitals, with no empty bands, of which VASP warns. That is so in HSE06, r²SCAN and PBEsol for Hf260 in the clean stack, Hf265 in the clean stack, Hf255 in the clean stack, Hf285 in the clean stack and Hf285 in charge +1."], "conventions": "A shift is positive where the binding energy is higher, and counts from a layer's mean line in the clean stack: O 1s from that of the amorphous SiO₂ between interfaces 1 and 2 and Hf 4f from that of the amorphous HfO₂. A mean line is that of the layer's regular inner atoms, with their mean initial state and the mean screening of up to three of them. A shift's initial-state part is that of the core's Kohn–Sham level in the ground state, and its final-state part is the rest, which comes from how the hole is screened. Each binding energy is calculated as a difference from the same line in a gas, and put on an absolute scale by the measured O 1s at 539.9 eV in H₂O (as given in Huang, J. Chem. Theory Comput., 20, 7990, 2024). A shift uses no measured value. The valence edge of Si is its bulk's, at the layer's middle in the clean stack, in each functional's own bands, and a crystal's includes spin–orbit coupling. Its distance from this cell's last filled level is our DFT code's, with r²SCAN's for PBEsol. A measurement from the Fermi level is higher by that level's height over the edge. An IAO charge is an atom's charge in our DFT code's intrinsic atomic orbitals, in HSE06, without the hole. Atoms keep their numbers in the clean stack. A depth counts from the plane that divides two layers, which an interface's own atoms can lie on either side of. Interface 1 is the upper (110) face of Si under SiO₂. Interface 2 is the first interface of SiO₂ with HfO₂. Interface 3 is the second interface of SiO₂ with HfO₂. Interface 4 is the lower (110) face of Si under SiO₂. Added atoms follow the last. A change is an atom's binding energy with the defect, less its own in the clean stack. Places in Å count from the defect's centre, with z across the layers. A size check is what a cell of twice the area, relaxed again, would add to a line's initial-state part, going by the potential at that atom in our DFT code's HSE06. The values don't include it.", "mean_lines_of_the_clean_stack": [{"line": "O 1s", "layer": "amorphous SiO₂ between interfaces 1 and 2", "inner_atoms": 19, "of_which_a_hole_counts_in_the_mean": 3, "shift_eV": "the zero", "O 1s binding energy from the valence edge of Si, eV": {"HSE06": 531.88, "r²SCAN": 532.19, "PBEsol": 532.32}, "standard_deviation_of_their_initial_state_shifts_in_PBEsol_eV": 0.23, "slope_of_the_layer's_initial_state_shifts_along_z_in_PBEsol_eV_per_nm": 0.42, "part of the line that is screening by the other layers, in the continuum model, eV": -0.62}, {"line": "Hf 4f", "layer": "amorphous HfO₂", "inner_atoms": 14, "of_which_a_hole_counts_in_the_mean": 3, "shift_eV": "the zero", "Hf 4f binding energy from the valence edge of Si, less that of gaseous HfF₄ from the vacuum, eV": {"HSE06": -8.82, "r²SCAN": -8.5, "PBEsol": -8.36}, "standard_deviation_of_their_initial_state_shifts_in_PBEsol_eV": 0.22, "slope_of_the_layer's_initial_state_shifts_along_z_in_PBEsol_eV_per_nm": -0.18, "part of the line that is screening by the other layers, in the continuum model, eV": 0.01}, {"line": "O 1s", "layer": "amorphous HfO₂", "inner_atoms": 29, "of_which_a_hole_counts_in_the_mean": 3, "shift_eV": {"HSE06": -1.73, "r²SCAN": -1.76, "PBEsol": -1.64}, "O 1s binding energy from the valence edge of Si, eV": {"HSE06": 530.15, "r²SCAN": 530.42, "PBEsol": 530.68}, "standard_deviation_of_their_initial_state_shifts_in_PBEsol_eV": 0.32, "slope_of_the_layer's_initial_state_shifts_along_z_in_PBEsol_eV_per_nm": -0.18, "part of the line that is screening by the other layers, in the continuum model, eV": 0.01}, {"line": "O 1s", "layer": "amorphous SiO₂ between interfaces 3 and 4", "inner_atoms": 14, "of_which_a_hole_counts_in_the_mean": 3, "shift_eV": {"HSE06": -0.12, "r²SCAN": -0.11, "PBEsol": -0.07}, "O 1s binding energy from the valence edge of Si, eV": {"HSE06": 531.76, "r²SCAN": 532.08, "PBEsol": 532.25}, "standard_deviation_of_their_initial_state_shifts_in_PBEsol_eV": 0.2, "slope_of_the_layer's_initial_state_shifts_along_z_in_PBEsol_eV_per_nm": 0.2, "part of the line that is screening by the other layers, in the continuum model, eV": -0.55}], "the_same_atoms_in_the_clean_stack": [{"atom": "O130", "place": "1.6 Å into the amorphous HfO₂ from interface 3", "bonds_angstrom": {"Hf285": 1.92, "Hf268": 1.959}, "bond_angles_degrees": [112], "iao_charge": -0.71, "O 1s shift, eV": {"HSE06": -2.17, "r²SCAN": -2.16, "PBEsol": -2.01}, "parts_of_PBEsol's_shift_eV": {"initial_state": -0.86, "final_state": -1.15}}, {"atom": "Hf285", "place": "3.0 Å into the amorphous HfO₂ from interface 3", "bonds_angstrom": {"O130": 1.92, "O204": 1.979, "O280": 2.157, "O279": 2.199, "O191": 2.233, "O128": 2.29}, "iao_charge": 1.57, "Hf 4f shift, eV": {"HSE06": -0.19, "r²SCAN": -0.16, "PBEsol": -0.13}, "parts_of_PBEsol's_shift_eV": {"initial_state": -0.18, "final_state": 0.05}}], "with_the_defect": [{"charge": "+1", "net_spin_moment_mu_B": 0, "Fermi levels at which our DFT code's HSE06 has it lowest of the charges that stayed at the defect, in eV over the valence edge of Si where that layer comes nearest, in a gap of 1.13 eV": [0.0, 1.13], "place": "1.0 Å into the amorphous HfO₂ from interface 3", "new_bonds_angstrom": {"O130–H291": 0.97}, "atoms_with_a_hole": [{"atom": "O130", "which": "bonded to the added H", "place": "1.6 Å into the amorphous HfO₂ from interface 3", "bonds_angstrom": {"H291": 0.973, "Hf285": 2.078, "Hf268": 2.103}, "bond_angles_degrees": [108, 122, 130], "iao_charge": -0.74, "O 1s shift, eV": {"HSE06": 0.54, "r²SCAN": 0.49, "PBEsol": 0.43}, "parts_of_PBEsol's_shift_eV": {"initial_state": 0.78, "final_state": -0.35}, "change_eV": {"HSE06": 2.71, "r²SCAN": 2.65, "PBEsol": 2.44}, "parts_of_PBEsol's_change_eV": {"initial_state": 1.64, "final_state": 0.8}, "size_check_eV": 0.01}, {"atom": "Hf285", "which": "2.8 Å from the defect's centre", "place": "3.1 Å into the amorphous HfO₂ from interface 3", "bonds_angstrom": {"O204": 1.944, "O130": 2.078, "O280": 2.101, "O279": 2.187, "O191": 2.191, "O128": 2.202}, "iao_charge": 1.63, "Hf 4f shift, eV": {"HSE06": 0.59, "r²SCAN": 0.57, "PBEsol": 0.53}, "parts_of_PBEsol's_shift_eV": {"initial_state": 0.5, "final_state": 0.03}, "change_eV": {"HSE06": 0.78, "r²SCAN": 0.73, "PBEsol": 0.66}, "parts_of_PBEsol's_change_eV": {"initial_state": 0.68, "final_state": -0.02}, "size_check_eV": -0.01}], "near_atoms_angstrom": {"H291": [0.0, 0.0, 0.0], "O130": [0.77, -0.06, -0.59], "O155": [-1.22, 0.24, 1.38], "Si151": [-2.32, -0.84, 0.87], "O154": [0.83, -1.91, 1.75], "Hf268": [2.42, 1.23, -0.38], "Hf285": [1.21, -1.42, -2.09], "O240": [-1.56, -2.25, 0.66], "O150": [-2.79, -0.45, -0.62], "Si200": [-0.06, -2.84, 0.79], "Si231": [-1.41, 1.78, 1.94], "O181": [1.47, 2.39, 1.05], "O204": [-0.67, -1.45, -2.59], "O229": [-1.33, 2.68, 0.62], "O279": [0.79, -2.97, -0.6], "O266": [1.74, 0.39, 2.6], "Si197": [1.07, -1.02, 3.07]}, "PBEsol's initial-state changes of the near atoms' lines, with no hole, eV": {"O130 1s": 1.64, "O155 1s": 0.81, "Si151 2p": 0.46, "O154 1s": 0.25, "Hf268 4f": 0.49, "Hf285 4f": 0.68, "O240 1s": 0.37, "O150 1s": 0.36, "Si200 2p": 0.22, "Si231 2p": 0.42, "O181 1s": 0.34, "O204 1s": 0.28, "O229 1s": 0.27, "O279 1s": 0.21, "O266 1s": 0.21, "Si197 2p": 0.19}}], "agreement_of_the_functionals_on_the_changes": {"margin": 0.1, "all methods": {"on_each_atom's_sign": {"agree": 2, "disagree": 0}, "on_each_pair's_order": {"agree": 1, "disagree": 0}}, "r²SCAN against HSE06": {"on_each_atom's_sign": {"agree": 2, "disagree": 0}, "on_each_pair's_order": {"agree": 1, "disagree": 0}, "mean_difference": -0.055, "mean_absolute_difference_as_percent_of_the_mean_size": 3.2, "mean_absolute_difference_in_changes_between_atoms_as_percent_of_their_mean_size": 0.5}, "PBEsol against HSE06": {"on_each_atom's_sign": {"agree": 2, "disagree": 0}, "on_each_pair's_order": {"agree": 1, "disagree": 0}, "mean_difference": -0.195, "mean_absolute_difference_as_percent_of_the_mean_size": 11.2, "mean_absolute_difference_in_changes_between_atoms_as_percent_of_their_mean_size": 7.8}}, "median minutes for one hole on 32 CPUs, with each functional starting from the last one's orbitals": {"PBEsol": 11.8, "r²SCAN": 10.4, "HSE06": 62.6}, "run_times": ["single points of the ground state in VASP, in PBEsol, then r²SCAN, then HSE06, 2 runs (290 to 291 atoms): 5,921 to 6,382 s each on 32 vCPUs (AMD EPYC).", "single points with a core hole in VASP, in PBEsol, then r²SCAN, then HSE06, 11 runs (290 to 291 atoms): 3,832 to 6,081 s each on 32 vCPUs (AMD EPYC, Intel Xeon).", "single points with a core hole and no empty bands in VASP, from PBEsol's ground state, in PBEsol, then r²SCAN, then HSE06, 5 runs (290 to 291 atoms): 10,421 to 22,141 s each on 32 vCPUs (AMD EPYC, Intel Xeon)."]}